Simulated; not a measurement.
{"formula": "LiMnAsO4", "space_group": "Pnma", "property": "altermagnetism and spin splitting", "method": {"name": "r²SCAN+U (U = 1.7 eV on Mn)", "program": "dft", "known_error": "Its classing of a given order agreed with a second analysis for all 137 antiferromagnets in our tests, so it is as sure as the calculated order and structure."}, "notes": ["In the calculated order, spins are opposed in all of the Mn–Mn pairs at 3.98 Å and in none at 4.92 Å. The real crystal's pattern can be another.", "The remaining notes are on the crystal's structure and ground state.", "In our tests on oxides of divalent Mn or Ni, the gap in r²SCAN with a U was mostly too narrow, by up to 1.8 eV.", "r²SCAN+U can choose the wrong magnetic order, or give one to a crystal that really has none."], "structure": {"cell": {"a": 10.734, "b": 6.164, "c": 4.916}, "sites": [["Li", "4a", 0, 0, 0], ["Mn", "4c", 0.2229, 0.25, 0.484], ["As", "4c", 0.41, 0.25, 0.9249], ["O", "4c", 0.0538, 0.25, 0.7169], ["O", "4c", 0.407, 0.25, 0.2657], ["O", "8d", 0.1639, 0.5358, 0.2753]], "relaxed_in": "r²SCAN+U (U = 1.7 eV on Mn)", "starting_structure": "a calculated one from the Materials Project"}, "values": {"is_altermagnet": false, "largest_spin_moment_within_a_sphere_μB": 4.24, "best_other_order_less_best_altermagnet_meV_per_magnetic_atom": -2.6}, "ground_state": {"method": "r²SCAN+U", "program": "dft", "energy_above_hull_meV_per_atom": 0, "magnetic_order": "antiferromagnetic"}, "notes_on_the_results": {"notes": ["It isn't an altermagnet, since an inversion takes one spin's atoms to the other's, which makes the two spins' bands the same at every k-point. Of the orders that were searched, the best altermagnet lies 2.6 meV per Mn higher. That compares the best order of each sort on the structure and k-points of the search's rougher runs, and so leaves out what each gains by relaxing."]}}